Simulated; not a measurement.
{"formula": "Sb2Te3", "space_group": "R-3m", "property": "the optical frequencies, with the atoms that move in each", "method": {"name": "lattice dynamics at Γ, starting from the crystal as relaxed in PBE+D3", "program": "our DFT code", "run_in": "PBE+D3", "as_run": ["Our DFT code calculated the vibrations at Γ by perturbation theory in PBE+D3, for the relaxed crystal."], "in_general": "The harmonic frequencies at the zone centre of the primitive cell are calculated in the ground state's own method and magnetic order, for a metal or an insulator. They leave out the longitudinal shift, anharmonicity and the rest of the zone, so they can't show that a crystal is stable. Against 15 or more crystals' measurements, r²SCAN's and HSE06's highest frequency was typically 2 or 3% off, more if soft. Our DFT code gives the force constants, or VASP the forces on displaced atoms, from which our own scripts take them. The scripts impose the crystal's symmetry and the acoustic sum rule, and find the modes."}, "notes": ["Our DFT code calculated the vibrations at Γ by perturbation theory in PBE+D3, for the relaxed crystal."], "values": {"lowest_optical_vibration_at_Γ_in_cm⁻¹": 51, "highest_vibration_at_Γ_without_the_longitudinal_shift_in_cm⁻¹": 167}, "structure": {"cell": {"a": 4.273, "c": 29.932}, "sites": [["Sb", "6c", 0, 0, 0.3989], ["Te", "3a", 0, 0, 0], ["Te", "6c", 0, 0, 0.2105]], "relaxed_in": "PBE+D3", "starting_structure": "a measured one from the Crystallography Open Database"}, "notes_on_the_results": {"notes": ["Optical vibrations at Γ in cm⁻¹, each with the element that has the largest share of its kinetic energy: 51 (×2, 57% Sb), 71 (×2, 60% Sb), 72 (65% Te), 101 (×2, 99% Te), 108 (97% Te), 118 (×2, 57% Te), 149 (58% Sb), 167 (65% Sb).", "Each element's frequency in cm⁻¹, if one of its atoms moved in every primitive cell, all in step, with the other atoms held, as a root mean square over sites and directions: Sb 95 and Te 92. The root mean square of all the frequencies at Γ, with the three acoustic ones as zero, is 93 cm⁻¹."]}, "run_times": {"this_calculation": ["Our DFT code, PBE+D3 DFPT Γ-point phonons with their ground state (5 atoms, 722 k-points): 5.5 min on 16 vCPUs (AMD EPYC)."]}}